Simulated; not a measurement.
{"formula": "C5H9N3", "space_group": "P2_12_12_1", "property": "relaxed structure and formation energy", "method": {"name": "r²SCAN+rVV10", "program": "dft", "known_error": "On molecular and organic crystals with hydrogen in our tests, none with a Hubbard U, it put 14 formation energies 0.1 eV per atom below their measured enthalpies, and made volumes 5% too small, on average. Its competing phases and elements may have used any of our builds. Put on one zero, their energies agreed within 0.13 meV per atom in nine of ten, but about one magnetic run in fifty ended in another state."}, "notes": ["The hull is built from a list of measured and predicted phases of these elements, in the same method. Most of those were relaxed by a learned potential and then loosely by DFT, which in a few left the potential's cell as it was.", "The formation energy leaves out zero-point energy, which matters with so much hydrogen, and in our tests those of compounds rich in N–H bonds lay 0.06 to 0.19 eV per atom below their measured enthalpies.", "The cohesive energy is relative to free atoms, and not to free molecules.", "An organic compound can lie far above the hull and still keep, since its bonds change only over high barriers.", "The groups are judged by their atoms' distances, and leave out bonds to metals.", "A label such as C1 counts that element's sites, in the structure's order.", "The formation energy is relative to graphite, H₂ molecules and N₂ molecules.", "In a crystal of molecules, the gap in r²SCAN+rVV10 was typically 35 to 45% narrower than by G₀W₀ in our tests."], "caution": "Some of these results are doubtful; see the notes after them.", "structure": {"cell": {"a": 5.705, "b": 8.382, "c": 11.3}, "sites": [["C", "4a", 0.0005, 0.4349, 0.0734], ["C", "4a", 0.1298, 0.9761, 0.6366], ["C", "4a", 0.1787, 0.812, 0.4013], ["C", "4a", 0.1946, 0.4114, 0.5801], ["C", "4a", 0.2188, 0.6006, 0.9666], ["H", "4a", 0.0915, 0.0646, 0.7041], ["H", "4a", 0.0405, 0.3546, 0.6163], ["H", "4a", 0.0656, 0.249, 0.3844], ["H", "4a", 0.1507, 0.7621, 0.3133], ["H", "4a", 0.1014, 0.8573, 0.6737], ["H", "4a", 0.1431, 0.1396, 0.9061], ["H", "4a", 0.1671, 0.7147, 0.4655], ["H", "4a", 0.1869, 0.0127, 0.1102], ["H", "4a", 0.2002, 0.3772, 0.2919], ["N", "4a", 0.0213, 0.505, 0.9643], ["N", "4a", 0.1673, 0.4846, 0.145], ["N", "4a", 0.2147, 0.3115, 0.369]], "relaxed_in": "r²SCAN+rVV10", "before_relaxation": {"source": "a measured one from the Crystallography Open Database", "space_group": "P2_12_12_1", "cell": {"a": 5.892, "b": 8.48, "c": 11.509}, "sites": [["C", "4a", 0.0005, 0.4339, 0.0726], ["C", "4a", 0.1284, 0.9751, 0.6357], ["C", "4a", 0.1765, 0.8152, 0.3987], ["C", "4a", 0.2067, 0.412, 0.5762], ["C", "4a", 0.2094, 0.5983, 0.9666], ["H", "4a", 0.0812, 0.0401, 0.7055], ["H", "4a", 0.0869, 0.3673, 0.6145], ["H", "4a", 0.1355, 0.2283, 0.3822], ["H", "4a", 0.1405, 0.773, 0.3117], ["H", "4a", 0.1478, 0.8836, 0.6417], ["H", "4a", 0.1578, 0.1491, 0.8977], ["H", "4a", 0.1666, 0.721, 0.4491], ["H", "4a", 0.2205, 0.0101, 0.1065], ["H", "4a", 0.2197, 0.3768, 0.2983], ["N", "4a", 0.0189, 0.5013, 0.9648], ["N", "4a", 0.162, 0.4845, 0.143], ["N", "4a", 0.23, 0.3119, 0.3694]]}}, "values": {"formation_energy_eV_per_atom": -0.121, "energy_above_hull_meV_per_atom": 137, "cohesive_energy_eV_per_atom": 4.47, "band_gap_eV": 4.2, "gap_is_direct": false, "least_direct_gap_eV": 4.3, "density_g_per_cm3": 1.37, "volume_Å3_per_atom": 7.95, "magnetic_order": "none", "covalent_groups_of_non_metals_per_formula_unit": {"C5H9N3": 1}, "dimensions_of_bonding": 0, "is_polar": false, "nearest_neighbours_Å": {"H–N": 1.01, "C–H": 1.08, "C–N": 1.32}, "neighbours": {"C1 and C5": "2 N at 1.32 to 1.38 Å and 1 C at 1.38 to 1.48 Å", "C2": "3 H at 1.09 Å and 1 N at 1.45 Å", "C3": "3 H (2 at 1.09 and 1 at 1.10 Å) and 1 C at 1.48 Å", "C4": "1 H at 1.08 Å, 1 C at 1.38 Å and 1 N at 1.39 Å (C–C–N 110°)", "H1, H2, H4, H5, H6, H7 and H8": "1 C at 1.08 to 1.10 Å", "H3": "1 N at 1.01 Å, facing 1 N at 2.61 Å (N–H···N 148°)", "H9": "1 N at 1.03 Å, facing 1 N at 1.90 Å (N–H···N 176°)", "N1": "3 C (1 at 1.37, 1 at 1.38 and 1 at 1.45 Å)", "N2": "2 C at 1.32 and 1.39 Å (106° apart)", "N3": "2 H at 1.01 and 1.03 Å (111° apart) and 1 C at 1.38 Å"}, "lowest_mixture_of_other_formulas": [{"formula": "NH3", "space_group": "P2_13", "share_of_atoms": 0.706, "formation_energy_eV_per_atom": -0.365, "structure_is_from": "the Materials Project"}, {"formula": "C", "share_of_atoms": 0.294}], "energy_above_that_mixture_meV_per_atom": 137}, "measured": ["The calculation began from the structure of COD 2004807 (Jones et al., Acta Crystallographica C, 1996, doi:10.1107/S0108270195011711).", "Measured: volume 8.46 Å³/atom (120 K, diffraction)."], "notes_on_the_results": {"notes": ["DFT reaches this structure both by itself and after a learned potential has taken the relaxation's first steps. No distortion of lower symmetry was looked for, except any that an order of spins or orbitals brings, so the crystal may be unstable against one.", "Its volume ends 6% smaller than in the measured structure from which it began. The calculation leaves out thermal and zero-point expansion.", "The strongest bonds, judged by their lengths, form separate C₅H₉N₃ groups, and the shortest contact between those is H–N at 1.90 Å. Between atoms other than H it is N–N at 2.93 Å.", "Learned potentials relaxed some other structures of this formula and put them higher, and DFT didn't calculate them, so one may still be lower. The nearest is in space group P2_1/c, and is estimated to lie about 20 meV per atom higher.", "The relaxed crystal is itself among the listed phases, and the Materials Project or the COD lists a sample in its space group.", "No moments survive from a start with parallel spins.", "The band gap is indirect, from Γ to a point near k = (0.42, 0, 0.39). The least direct gap lies at Γ. Here k is in the reciprocal axes of the conventional cell."]}, "run_times": {"relaxation_and_ground_state": ["The learned potential PET-MAD, first guess at the structure, which DFT may not use (68 atoms): 64 s on 4 vCPUs (AMD EPYC).", "r²SCAN+rVV10 single point, 2 runs (68 atoms, 16 k-points, spin-polarised): 29 to 47 s each on 4 vCPUs.", "r²SCAN+rVV10 relaxation, 2 runs (68 atoms): 81 s (12 k-points, 13 steps) and 2.2 min (16 k-points, 15 steps) on 4 vCPUs (AMD EPYC).", "r²SCAN+rVV10 relaxation (68 atoms, 80 k-points, 2 steps): 24 s on 16 vCPUs (AMD EPYC).", "r²SCAN+rVV10 single point with band energies, 2 runs (68 atoms, 16 k-points): 3 s (bands at 12 k-points) and 3 s (bands at 43 k-points) on one H100 GPU.", "r²SCAN+rVV10 single point with band energies (68 atoms, 16 k-points, bands at 24 k-points): 14 s on 16 vCPUs (AMD EPYC).", "Together these used 34 vCPU-minutes and 6 s of an H100."]}}